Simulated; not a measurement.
{"formula": "SiO2", "space_group": "P6_3/mmc", "property": "point defect", "of": {"defect": "O vacancy", "site_is_one_of": [["O", "2c", "1/3", "2/3", 0.25], ["O", "6g", 0.5, 0, 0]]}, "method": {"name": "r²SCAN supercell at one k-point, searched from several starting structures in PBEsol, corrected for its size, and set against HSE06's band edges", "program": "VASP 6.6.1, with our DFT code for the band edges and the permittivity, and pydefect 0.10.1 for the correction", "known_error": "Seven anion vacancies' levels were 0.6 eV from measured ones on average; formation energies were 0.5 eV off for Schottky and Frenkel pairs, nearly all in halides, and a like calculation of neutral oxygen vacancies was 0.8 eV off."}, "notes": ["The remaining notes are on the crystal's structure and ground state.", "The gap in r²SCAN is typically 20 to 30% too narrow, by our tests."], "caution": "Some of these results are doubtful; see the notes after them.", "structure": {"cell": {"a": 5.235, "c": 8.539}, "sites": [["Si", "4f", "1/3", "2/3", 0.0624], ["O", "2c", "1/3", "2/3", 0.25], ["O", "6g", 0.5, 0, 0]], "relaxed_in": "r²SCAN", "starting_structure": "a calculated one from the Materials Project"}, "values": {"stable_charges": null, "transition_levels": null, "formation_energy_with_fermi_level_at_valence_band_top_eV": null, "formation_energy_with_fermi_level_in_mid_gap_eV": null}, "ground_state": {"method": "r²SCAN", "program": "our DFT code", "energy_above_hull_meV_per_atom": 24, "magnetic_order": "none"}, "notes_on_the_results": {"notes": ["By its imaginary polar vibration the perfect crystal would distort at 0 K, and these numbers are for the undistorted form.", "Charges from +2 to 0 were calculated, in a supercell of 48 atoms whose images lie 10.0 Å apart. There, at one k-point, VASP relaxed eight defect structures with PBEsol, and then, with r²SCAN, the best at each charge that the defect held. A relaxation stops, often at its first step in the second functional, once it is predicted to gain under 4 meV more in the first or 8 meV in the second, and that gain is counted. One that runs out of steps may have up to 50 meV left. The size correction (after Kumagai and Oba) uses a static permittivity taken as 3.6 to 3.7 by axis. In our DFT code's perturbation theory with r²SCAN a polar vibration is imaginary, at 86i cm⁻¹, so the crystal has no static permittivity of its own, and that vibration is taken as real and very soft.", "The band edges are HSE06's, by our DFT code, 7.2 eV apart. Aligned by the mean electrostatic potential, HSE06's valence-band top lies 0.88 eV below r²SCAN's, and its conduction-band bottom 0.22 eV above r²SCAN's, whose gap is 6.06 eV with the supercell's settings. Unless it is said below, a deep level stays put while those edges move, so its depth changes by that edge's shift.", "The defect's levels aren't settled, since the perfect crystal itself gains by the distortion that the defect sets off.", "What follows is what came out all the same, and none of it is settled. Started from the distortion around one of the defect's states, the perfect supercell falls by 0.21 eV in PBEsol, and each state's energy may hold a gain of that kind. As the Fermi level rises through the gap, the defect's charge goes from +2 to 0. (+2/0) lies 1.64 eV above the valence-band top and 5.53 eV below the conduction-band bottom. It takes more than one electron at once (negative U), and there the charge +1 lies 0.12 eV higher.", "At a charge of +2, its 2 nearest Si (at first 1.60 Å away) move about 0.6 Å outwards. At a charge of 0, its 2 nearest Si (at first 1.60 Å away) move about 0.3 Å inwards.", "Formation energy, not settled: 1.35 eV with the Fermi level in mid-gap (−1.93 eV at the valence-band top and 1.35 eV at the conduction-band bottom), under the conditions of growth that favour the defect most, with a chemical potential, counted from the element at 0 K, of −4.50 eV for O, in equilibrium with elemental Si. Under the conditions that favour it least, it costs 3.40 eV more. Where the energy is below zero, the defect would form until it had moved the Fermi level.", "At a charge of +2 the defect can capture an electron from the conduction-band bottom, which frees 5.41 eV. Its luminescence isn't settled, since its levels aren't, so these numbers are only for information. The atoms then move, by 4.9 amu^½ Å in mass-weighted distance, and give 2.54 eV to phonons, so the emission peaks at 2.87 eV. Of that relaxation, 0.46 eV is the correction for the cell's size, mostly for the ions' polarisation beyond it. The motion and its forces are only those within the cell. By the forces that set off that motion, the phonons' mean energy is 40 meV, and so the Huang–Rhys factor is 63. That makes the band 0.75 eV wide at half its height in the cold, and 0.93 eV at 300 K. The two states' parabolas cross 0.81 eV up, which is the classical barrier to capture without light. Any error in HSE06's gap passes into these energies. This capture is at the level (+2/+1), 1.76 eV above the valence-band top and 5.41 eV below the conduction-band bottom. That isn't among the levels above, since the state at a charge of +1 misses being stable by 0.12 eV where it comes nearest. In that state, with one unpaired electron and 44% of the atoms' spin on two Si, its 2 nearest Si (at first 1.60 Å away) move about 0.05 Å outwards.", "It didn't settle on every site, so a lower one may have been missed. No run was made at a negative charge, since the search stops where PBEsol shows no level of the defect's own for more electrons, so such a state isn't ruled out.", "The remaining notes are on the crystal's structure and ground state.", "The crystal lies 24 meV per atom above another structure of this formula, a measured one (COD 9005017) in space group P3_221."]}, "run_times": {"this_property": ["Our DFT code, r²SCAN single point (12 atoms, 75 k-points): 3 s on 4 vCPUs (Intel Xeon).", "Our DFT code, HSE06 single point (12 atoms, 48 k-points): 10 s on 16 vCPUs (Intel Xeon).", "Our DFT code, r²SCAN single point with band energies (12 atoms, 144 k-points, bands at 4 k-points): 6 s on 4 vCPUs (Intel Xeon).", "Our DFT code, r²SCAN DFPT Γ-point phonons, permittivity and Born charges with their ground state (12 atoms, 75 k-points): 56 s on 16 vCPUs (Intel Xeon).", "pydefect, finite-size charge corrections, 9 runs: 1 to 2 s each on 4 vCPUs (AMD EPYC), summing to 17 s.", "Its runs, timed or not, include those on the perfect crystal, and any on an element, but not those behind its hull of competing phases."]}}